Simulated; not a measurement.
{"material": "amorphous SiO₂/largely crystalline HfO₂ with an oxide layer of 75% Lu and 25% Ba", "family": "dipole layers between amorphous silica and largely crystalline hafnia", "design": {"dopant": "Lu", "codopant": "Ba", "share": 25}, "added_cations_1e14_per_cm2": {"Ba": 1.81, "Lu": 5.44}, "method": "Learned potentials made this structure. NEP89 quenched the two films, and PET-MAD relaxed them, and then, with every mass set to 25 u, melted the middle of the stack at 5000 K, held it at 3200 K for 4.5 ps, cooled it to 1400 K in 9 ps and then to 100 K, and relaxed it. r²SCAN at 500 eV (PAW, Γ point, dipole correction) then relaxed it for up to 12 steps, towards 0.12 eV/Å. Atoms tagged 0 stayed where the potentials put them, and those tagged 2 moved as one body. The undoped stacks' and crystalline oxides' values were calculated beforehand in the DFT code, with the same PAW files. A threshold shift is the vacuum step of a blank, which is the same stack with a layer of HfO₂, less this stack's.", "check_against_measurements": "This method missed its check: for six elements, differences between mean shifts were 0.32 V off, where 0.25 was allowed and predicting no change gives 0.44. That supports a large change's direction, and not its size. The other quantities are unchecked. No measured shift was compared for Ba. No measured shift was compared for Lu.", "limits": "There is no silicon channel, gate metal or fixed charge, and the layer was put at the interface by hand. The potentials have no explicit long-range electrostatics. PET-MAD's energies favour large dipoles more than r²SCAN's do, so it probably exaggerates differences between layers. The slab's free faces can set its gap. The melt's height is fixed by an assumed volume for each oxide, which the added thickness mostly repeats.", "note": "This is one small glass. Its step scatters from glass to glass by 0.6 to 1.2 V, depending on the layer, so only the mean of many is a prediction. A state's shares are as the DFT code divides it among the atoms, and another division would give other shares.", "zero_of_the_shifts": "The blank only adds HfO₂ to HfO₂, which should shift nothing, yet its vacuum step lies 0.26 ± 0.05 V from that of the stack with no layer, for an unknown cause. So the zero of these shifts is unsure by about that much, and those from the blank were mostly more negative than the measured ones.", "threshold_shift_of_all_cells_V": {"mean": -0.548, "standard_error": 0.073, "cells": 128, "mean_from_the_stack_with_no_layer": -0.284}, "r2SCAN": {"vacuum_step_hafnia_less_silica_eV": -1.171, "slab_gap_eV": 4.015, "highest_filled_state_shares": {"Si": 0.01, "O": 0.9, "Hf": 0.03, "Lu": 0.06, "Ba": 0.0}, "lowest_empty_state_shares": {"Si": 0.0, "O": 0.39, "Hf": 0.61, "Lu": 0.0, "Ba": 0.0}, "threshold_shift_V": -0.661, "largest_force_left_eV_per_angstrom": 0.101, "dopants": {"Ba": {"effective_coordination_number": 5.38, "oxygen_bond_angstrom": 2.781, "share_of_its_oxygens_on_Si": 0.92, "share_of_its_oxygens_on_Hf": 0.15}, "Lu": {"effective_coordination_number": 5.05, "oxygen_bond_angstrom": 2.189, "share_of_its_oxygens_on_Si": 0.54, "share_of_its_oxygens_on_Hf": 0.5}}, "Si_O_Si_bridges": 39, "oxygens_on_one_Si": 18, "O_O_bonds": 0}, "structure_from_the_learned_potentials": {"cell_angstrom": [10.5, 10.5, 29.0], "elements": "Si O O O O Si O Si O O O O O O O O Si O O O O Si Si O Si Si Si Si O O O O O O O O O Si O O O Si Si O O O Si O Si Si Si Si O O Si O O O O O O O Si Si O O Si Si O Si O O Hf O O O Hf O O Hf O Hf Hf Hf O O O Hf Hf Hf O O O O O O O O O O O Hf O Hf Hf O O O Hf Hf O Hf O Hf O O O O O Hf Hf O O O O O Hf O O O O Hf Hf O Hf O O O O O O O Hf Hf O O O Lu Lu O Lu Lu O O Lu O Ba O Ba O Lu O O", "tags": "1111100110011010000000000111011101111111110010011001101101101011000000012121111111212112121212121221222211211111112122222122211122122111222212221111111111111111111", "positions_angstrom": [[2.919, 9.788, 13.888], [7.322, 5.353, 11.78], [9.684, 7.284, 14.7], [3.708, 6.561, 13.592], [1.688, 0.228, 9.95], [8.188, 0.898, 6.674], [1.486, 5.811, 5.025], [2.881, 0.523, 11.016], [1.395, 5.94, 9.595], [5.612, 6.841, 7.022], [10.018, 4.666, 8.285], [10.002, 1.772, 11.684], [5.639, 1.952, 12.795], [2.063, 1.444, 7.645], [8.688, 8.996, 10.366], [3.98, 1.221, 5.697], [5.26, 0.381, 6.267], [0.76, 6.857, 7.341], [5.217, 0.581, 7.868], [10.128, 4.132, 5.778], [8.543, 2.496, 7.001], [6.962, 6.324, 7.82], [1.515, 7.2, 5.934], [6.756, 0.891, 5.862], [4.861, 9.972, 8.976], [2.909, 5.228, 13.244], [9.782, 2.734, 10.383], [5.405, 3.946, 15.913], [9.312, 0.175, 5.7], [3.351, 2.05, 11.362], [10.384, 6.47, 11.838], [3.924, 3.868, 13.084], [3.102, 7.544, 6.148], [4.362, 9.143, 14.25], [7.586, 8.02, 13.549], [4.186, 10.381, 10.34], [6.257, 9.367, 9.581], [6.727, 2.053, 14.024], [8.462, 9.205, 16.015], [10.344, 1.79, 9.125], [6.651, 5.432, 9.194], [9.624, 1.211, 13.157], [1.259, 4.335, 5.739], [4.125, 8.691, 8.283], [1.778, 8.794, 14.387], [7.865, 5.227, 6.955], [2.407, 1.551, 6.015], [0.902, 10.017, 16.994], [0.876, 5.48, 11.06], [0.943, 5.465, 8.162], [9.067, 4.085, 7.034], [7.796, 9.147, 9.047], [7.412, 6.723, 15.933], [0.387, 9.993, 7.564], [8.192, 7.887, 15.073], [2.974, 0.719, 14.671], [1.448, 0.438, 5.319], [0.19, 4.005, 10.869], [5.543, 3.646, 10.803], [7.754, 7.709, 8.253], [8.228, 3.315, 10.198], [8.077, 10.421, 8.019], [6.998, 4.446, 10.506], [4.643, 2.917, 11.948], [0.643, 8.482, 5.382], [5.111, 9.277, 5.943], [0.287, 9.986, 5.941], [4.492, 8.036, 6.826], [2.027, 2.975, 5.281], [0.948, 0.635, 8.566], [1.867, 4.512, 7.242], [2.59, 10.145, 12.321], [8.45, 9.712, 22.436], [3.574, 0.893, 18.118], [4.569, 9.706, 23.922], [8.899, 2.661, 16.585], [9.853, 0.734, 19.881], [6.216, 4.064, 17.371], [8.542, 9.734, 20.363], [2.249, 6.098, 18.455], [8.039, 7.885, 18.393], [4.716, 7.826, 19.678], [0.615, 0.951, 23.533], [4.982, 0.91, 19.706], [7.335, 0.964, 22.153], [8.89, 0.663, 18.086], [1.38, 2.451, 16.679], [5.866, 0.958, 23.547], [10.289, 1.288, 16.422], [3.207, 6.196, 22.442], [6.181, 2.603, 19.797], [1.76, 9.698, 23.961], [6.549, 3.509, 14.777], [4.569, 6.2, 23.924], [0.31, 6.636, 18.939], [1.761, 6.196, 23.961], [3.491, 4.457, 18.17], [7.014, 6.212, 23.975], [1.764, 2.697, 23.96], [6.102, 6.245, 19.819], [4.619, 4.456, 21.959], [0.617, 7.949, 23.538], [4.615, 0.954, 21.961], [0.616, 4.449, 23.536], [2.439, 2.772, 18.455], [5.619, 9.149, 16.622], [4.572, 2.708, 23.916], [1.093, 1.348, 19.147], [7.639, 2.65, 18.184], [9.518, 7.97, 19.826], [1.115, 4.229, 19.032], [7.176, 9.684, 17.635], [0.124, 1.706, 14.404], [9.813, 4.662, 19.759], [9.862, 0.963, 21.949], [8.992, 2.687, 20.004], [9.866, 7.957, 21.954], [4.619, 7.948, 21.964], [9.819, 9.712, 23.907], [5.866, 4.458, 23.549], [8.452, 6.212, 22.442], [8.357, 4.677, 18.407], [7.337, 7.96, 22.156], [7.015, 2.71, 23.969], [7.012, 9.71, 23.966], [0.486, 9.436, 19.786], [6.934, 6.189, 17.861], [2.901, 8.126, 18.566], [2.088, 0.949, 22.145], [9.82, 6.207, 23.915], [8.759, 6.224, 20.448], [8.45, 2.713, 22.438], [3.205, 9.7, 22.444], [3.474, 9.872, 20.325], [2.111, 9.954, 18.738], [2.176, 6.726, 16.537], [9.864, 4.46, 21.953], [2.093, 7.947, 22.152], [7.337, 4.465, 22.158], [2.089, 4.448, 22.147], [3.51, 2.587, 20.217], [9.823, 2.708, 23.909], [5.868, 7.956, 23.551], [3.205, 2.7, 22.438], [8.243, 2.087, 13.433], [1.738, 4.656, 14.2], [5.883, 9.535, 19.407], [4.761, 0.492, 15.988], [4.189, 7.314, 15.72], [6.532, 0.86, 15.024], [2.374, 2.747, 14.816], [9.331, 8.319, 12.24], [6.273, 1.069, 17.802], [9.608, 10.137, 13.179], [4.944, 4.412, 19.835], [4.854, 5.368, 15.574], [5.515, 7.587, 12.106], [5.04, 6.944, 17.783], [9.025, 4.836, 13.758], [2.327, 5.363, 11.746], [0.691, 8.13, 15.916], [3.382, 6.207, 20.251], [4.269, 2.764, 15.938]]}, "structure_after_r2SCAN": {"cell_angstrom": [10.5, 10.5, 29.0], "elements": "Si O O O O Si O Si O O O O O O O O Si O O O O Si Si O Si Si Si Si O O O O O O O O O Si O O O Si Si O O O Si O Si Si Si Si O O Si O O O O O O O Si Si O O Si Si O Si O O Hf O O O Hf O O Hf O Hf Hf Hf O O O Hf Hf Hf O O O O O O O O O O O Hf O Hf Hf O O O Hf Hf O Hf O Hf O O O O O Hf Hf O O O O O Hf O O O O Hf Hf O Hf O O O O O O O Hf Hf O O O Lu Lu O Lu Lu O O Lu O Ba O Ba O Lu O O", "tags": "1111100110011010000000000111011101111111110010011001101101101011000000012121111111212112121212121221222211211111112122222122211122122111222212221111111111111111111", "positions_angstrom": [[2.784, 9.647, 13.812], [7.306, 5.29, 11.747], [9.592, 7.116, 14.53], [3.734, 6.475, 13.466], [1.668, 0.185, 9.928], [8.188, 0.898, 6.674], [1.486, 5.811, 5.025], [2.854, 0.49, 10.984], [1.377, 5.938, 9.595], [5.612, 6.841, 7.022], [10.018, 4.666, 8.285], [9.96, 1.657, 11.551], [5.606, 1.811, 12.636], [2.063, 1.444, 7.645], [8.709, 8.968, 10.341], [3.98, 1.221, 5.697], [5.26, 0.381, 6.267], [0.76, 6.857, 7.341], [5.217, 0.581, 7.868], [10.128, 4.132, 5.778], [8.543, 2.496, 7.001], [6.962, 6.324, 7.82], [1.515, 7.2, 5.934], [6.756, 0.891, 5.862], [4.861, 9.972, 8.976], [2.948, 5.125, 13.158], [9.762, 2.698, 10.316], [5.344, 3.767, 15.758], [9.312, 0.175, 5.7], [3.294, 2.026, 11.302], [10.415, 6.357, 11.836], [3.972, 3.781, 13.016], [3.102, 7.544, 6.148], [4.238, 9.038, 14.193], [7.506, 7.97, 13.436], [4.181, 10.373, 10.334], [6.259, 9.362, 9.572], [6.68, 1.89, 13.874], [8.459, 9.014, 15.902], [10.343, 1.791, 9.052], [6.634, 5.435, 9.18], [9.587, 1.113, 13.021], [1.259, 4.335, 5.739], [4.125, 8.691, 8.283], [1.618, 8.626, 14.185], [7.865, 5.227, 6.955], [2.407, 1.551, 6.015], [0.846, 9.854, 16.812], [0.901, 5.388, 11.043], [0.943, 5.465, 8.162], [9.067, 4.085, 7.034], [7.8, 9.146, 9.042], [7.342, 6.555, 15.766], [0.387, 9.993, 7.564], [8.112, 7.739, 14.934], [2.814, 0.534, 14.662], [1.448, 0.438, 5.319], [0.196, 3.925, 10.844], [5.533, 3.591, 10.714], [7.754, 7.709, 8.253], [8.217, 3.294, 10.123], [8.077, 10.421, 8.019], [6.983, 4.41, 10.458], [4.637, 2.844, 11.847], [0.643, 8.482, 5.382], [5.111, 9.277, 5.943], [0.287, 9.986, 5.941], [4.492, 8.036, 6.826], [2.027, 2.975, 5.281], [0.948, 0.635, 8.566], [1.867, 4.512, 7.242], [2.542, 10.09, 12.259], [8.416, 9.533, 22.215], [3.53, 0.722, 17.915], [4.535, 9.526, 23.701], [8.86, 2.499, 16.385], [9.818, 0.554, 19.668], [6.152, 3.874, 17.221], [8.502, 9.554, 20.128], [2.212, 5.937, 18.238], [7.989, 7.696, 18.22], [4.683, 7.648, 19.482], [0.581, 0.772, 23.312], [4.94, 0.746, 19.507], [7.301, 0.784, 21.932], [8.847, 0.508, 17.881], [1.324, 2.332, 16.497], [5.833, 0.779, 23.325], [10.265, 1.14, 16.231], [3.173, 6.017, 22.221], [6.15, 2.43, 19.625], [1.726, 9.519, 23.739], [6.505, 3.337, 14.641], [4.536, 6.021, 23.703], [0.262, 6.498, 18.643], [1.728, 6.017, 23.74], [3.439, 4.291, 17.959], [6.981, 6.033, 23.753], [1.731, 2.518, 23.739], [6.076, 6.065, 19.65], [4.586, 4.277, 21.738], [0.584, 7.77, 23.316], [4.582, 0.774, 21.74], [0.583, 4.27, 23.315], [2.393, 2.609, 18.248], [5.629, 8.961, 16.471], [4.538, 2.529, 23.694], [1.047, 1.19, 18.94], [7.6, 2.465, 17.989], [9.5, 7.788, 19.607], [1.079, 4.083, 18.831], [7.165, 9.519, 17.506], [0.101, 1.646, 14.228], [9.77, 4.471, 19.543], [9.828, 0.784, 21.728], [8.954, 2.516, 19.796], [9.833, 7.778, 21.732], [4.586, 7.769, 21.743], [9.786, 9.533, 23.686], [5.832, 4.279, 23.327], [8.419, 6.033, 22.221], [8.331, 4.496, 18.183], [7.304, 7.781, 21.935], [6.981, 2.531, 23.747], [6.978, 9.531, 23.744], [0.457, 9.271, 19.592], [6.908, 6.004, 17.697], [2.895, 7.979, 18.337], [2.055, 0.77, 21.924], [9.787, 6.028, 23.694], [8.75, 6.043, 20.228], [8.417, 2.534, 22.216], [3.172, 9.52, 22.222], [3.423, 9.71, 20.122], [2.077, 9.788, 18.536], [2.149, 6.597, 16.34], [9.83, 4.281, 21.732], [2.059, 7.768, 21.931], [7.303, 4.286, 21.937], [2.055, 4.269, 21.926], [3.473, 2.415, 20.006], [9.789, 2.529, 23.688], [5.834, 7.777, 23.33], [3.171, 2.521, 22.217], [8.194, 1.953, 13.287], [1.76, 4.56, 14.095], [5.837, 9.365, 19.238], [4.715, 0.286, 15.831], [4.179, 7.165, 15.58], [6.479, 0.668, 14.836], [2.339, 2.61, 14.644], [9.339, 8.193, 12.206], [6.224, 0.897, 17.632], [9.57, 10.044, 13.113], [4.906, 4.233, 19.606], [4.784, 5.187, 15.429], [5.49, 7.555, 11.956], [5.007, 6.737, 17.619], [8.982, 4.651, 13.713], [2.382, 5.217, 11.649], [0.593, 7.957, 15.777], [3.327, 6.049, 20.037], [4.232, 2.567, 15.771]]}, "run_times": ["melt and quench of 2 cells with the learned potential PET-MAD, 64 runs (163 atoms): 1,997 to 6,034 s each on 4 vCPUs (AMD EPYC, Intel Xeon).", "r²SCAN relaxation, 128 runs (163 atoms): 150 to 2,032 s each on 16 vCPUs (AMD EPYC, Intel Xeon).", "HSE06 single point, 4 runs (163 atoms): 460 to 1,134 s each on 16 vCPUs (AMD EPYC, Intel Xeon)."]}